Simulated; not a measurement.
{"step": "Al(CH3CH(CH2)CH3)(dmap)* → Al(CH3CH(CH2)CH3)* + dmap*", "abbreviations": {"CH3CH(CH2)CH3": "isobutyl, C4H9", "dmap": "1-dimethylamino-2-propoxide, C5H12NO"}, "face": "η₂-CuAl(001)", "about": "Part of a network of reactions for the thermal atomic layer deposition of CuAl on itself. The slab was cut from the crystal at rev-vdW-DF2's lattice (a = 12.064, b = 4.085, c = 6.914 Å), and is 11.3 Å thick, with its lowest 70% of atoms held and Al and Cu outermost. That cell is monoclinic, with β = 124.9°. In rev-vdW-DF2 it had the lowest surface energy of 43 endings of 6 low-index faces that aren't polar, each in its smallest cell, at chemical potentials midway between those of the film's equilibria with its two neighbouring solids. In rev-vdW-DF2's tests of this slab with Cl, CO and an adatom, a finer k-mesh than the energies' moved an energy of adsorption by up to 0.02 eV (1.6%), a wider cell (where the site was the same) by 0.01 eV (1.1%), and more held layers by 0.05 eV (3.6%), where the percentages are of those energies' mean size. The film is taken to be this form of the crystal, though it may grow in another, or be amorphous.", "method": "Plane-wave PAW DFT in our DFT code. rev-vdW-DF2 made the structures and vibrations, from starts that learned potentials proposed, and r²SCAN+rVV10, optB88-vdW and RPBE are single points on those structures. optB88-vdW is close kin to rev-vdW-DF2, so their agreement shows little, and RPBE has no dispersion, so it binds large fragments too weakly. A star marks what is adsorbed. Each fragment is alone in its cell on a clean face, where a film that grows is crowded and rough. Energies are electronic, with no zero-point energy unless they say so. The slab is Al72Cu66, with its lowest 96 atoms held, in a cell of 1.48 nm² by 30 Å, with a dipole correction. Its k-mesh is 2×2 shifted for structures and 3×3 shifted for energies, which are extrapolated from a Gaussian smearing of 0.2 eV. Each energy had a search for lower electronic states. rev-vdW-DF2's also tested for a magnet, and the other methods have spin only where it found one. Wavenumbers are with the slab held still, so by the reduced mass the stretch of a bond to one of its atoms is too low, by up to about half where that atom is much the lighter. Reactants and products are each at their lowest found, and apart, from runs that aren't among those timed here. Atoms count as bonded within 1.22 times the sum of their covalent radii plus 0.1 Å, and hollows of different stacking aren't told apart.", "search": "The learned potential PET-MAD began 32 scans, and refined the lowest, which it also tried at 24 other places. Another learned potential climbed from 32 copies of the lowest tops. DFT tried 3 of the lowest paths, and a lower one may exist. Moves between sites and conformers are taken to be faster than the step. One calculator jumped between all these structures, which is the likely cause of any warning on its trajectory's energy.", "known_errors": ["Against 15 barriers of small molecules on Ru, Rh, Ir and NiAl, derived from measurements (three are those of functionals that match molecular beams, one of them RPBE), the mean absolute error was 0.41 eV (46% of the mean size) in rev-vdW-DF2, 0.50 (55%) in r²SCAN+rVV10, 0.35 (39%) in optB88-vdW and 0.16 (18%) in RPBE. On average rev-vdW-DF2 put the 7 from the gas 0.56 eV (77%) too low, the 5 splittings on the surface 0.29 eV (31%) too low and the 3 recombinations 0.28 eV (22%) too high. In rev-vdW-DF2, 29 differences between them of over 0.2 eV (0.87 on average) were 58% off, and 86% had the right sign. So rev-vdW-DF2 missed our pass mark (0.2 eV and 25%, with differences under 50% off and 85% right in sign). RPBE met it. Trends between faces are barely tested. No measured case had a halogen, a precursor or a large ligand, or was on Mo or a silicide.", "In all 26 whole reactions that were checked against tabulated enthalpies (of metal halides, carbonyls and RuO₄), all four methods put the way from the gaseous precursor to the film too far uphill, by a mean 1.6 to 1.9 eV a molecule (47% to 57% of the mean size). Their spread doesn't show this error, and how it's shared among the steps is unknown.", "A random 162 steps were searched again on PET-MAD alone, about three times as hard and from another seed. In rev-vdW-DF2 its top was over 0.1 eV lower (about 14% of a typical barrier) in 24, and that much higher in 11. Only 10 of the lower ones were converged saddles that lead to the products, and those were at most 0.5 eV lower.", "As a test of the program alone, VASP made r²SCAN+rVV10 single points on the same structures for 1099 steps of smaller fragments without spin. Its barriers differed from our DFT code's by a mean 0.004 eV (0.6% of their mean size), and by at most 0.03."], "outcome": "The top is a saddle that was converged on DFT's forces, with a negative curvature along its mode. DFT relaxations from its two sides gave the structures before and after it. Those could stop at 0.05 eV/Å, so either may be a shelf and no true minimum. It's the highest point of a path of several stages, not all of which DFT followed.", "top_above_the_reactants_eV": {"r²SCAN+rVV10": 1.59, "optB88-vdW": 1.41, "RPBE": 1.37}, "reaction_energy_eV": {"rev-vdW-DF2": 0.43, "r²SCAN+rVV10": 0.67, "optB88-vdW": 0.44, "RPBE": 0.23, "range": "0.44 eV, 99% of their mean size (0.24 eV without RPBE)", "signs": "agree"}, "rates": {"about": "By transition-state theory, at kT/h over the highest in free energy of the top and the two sides, with no tunnelling, diffusion or count of equivalent paths. Where two fragments meet, a constant is per site, and is to be multiplied by both coverages. The adsorbate's atoms vibrate harmonically on a rigid slab, with imaginary modes and those under 50 cm⁻¹ raised to that, which understates the entropy of what is loosely bound.", "°C": [200, 300, 400], "forward": {"rev-vdW-DF2_zero_point_change_to_the_top_eV": -0.03, "rev-vdW-DF2_prefactor_over_the_top_at_300_°C_per_s": "8.7e+12", "log10_rate_constant_per_s": {"rev-vdW-DF2": [-1.9, 0.7, 2.6], "r²SCAN+rVV10": [-3.6, -0.7, 1.4], "optB88-vdW": [-1.8, 0.8, 2.6], "RPBE": [-1.3, 1.2, 3.0], "range": [2.3, 1.9, 1.6], "range_without_RPBE": [1.8, 1.5, 1.2]}}, "backward": {"rev-vdW-DF2_zero_point_change_to_the_top_eV": -0.02, "rev-vdW-DF2_prefactor_over_the_top_at_300_°C_per_s": "2.8e+12", "log10_rate_constant_per_s": {"rev-vdW-DF2": [2.1, 3.9, 5.2], "r²SCAN+rVV10": [2.9, 4.6, 5.7], "optB88-vdW": [2.3, 4.1, 5.3], "RPBE": [0.5, 2.6, 4.1], "range": [2.4, 2.0, 1.6], "range_without_RPBE": [0.8, 0.7, 0.5]}}}, "in_rev-vdW-DF2": {"apart": {"Al(CH3CH(CH2)CH3)(dmap)*": "Al to 2 Al; O to 1 Al", "Al(CH3CH(CH2)CH3)*": "Al to 3 Al and 2 Cu", "dmap*": "O to 2 Al; N to 1 Al"}, "along_the_path": {"before": {"eV_against_the_top_on_the_structures_mesh": -0.57, "parting_Al1–O21_Å": 1.9, "bonded": "Al to 2 Al and 1 Cu; O to 1 Al; N to 1 Al"}, "top": {"eV_against_the_top_on_the_structures_mesh": 0.0, "parting_Al1–O21_Å": 3.05, "bonded": "Al to 2 Al and 1 Cu; O to 1 Al; N to 1 Al"}, "after": {"eV_against_the_top_on_the_structures_mesh": -0.49, "parting_Al1–O21_Å": 4.78, "bonded": "Al to 2 Al and 2 Cu; O to 1 Al; N to 1 Al"}}, "at_the_top": {"bonds_to_the_slab_Å": {"Al1–Cu(s)": [2.39], "Al1–Al(s)": [2.53, 2.79], "O21–Al(s)": [1.76], "N25–Al(s)": [2.28]}, "own_bonds_Å": {"Al1–C2": 2.0, "C2–C5": 1.54, "C5–C7": 1.53, "C5–C11": 1.53, "C15–C19": 1.53, "C19–O21": 1.39, "C19–C22": 1.53, "C22–N25": 1.5, "N25–C26": 1.49, "N25–C30": 1.49}, "bader_charge_e": "not given, as its basins were doubtful", "work_function_eV": {"clean": 4.1, "with_it": 3.34}, "d_band_centre_of_the_bonded_atoms_when_clean_eV": -3.42, "largest_move_of_a_slab_atom_Å": 0.48, "wavenumbers_cm-1": "71i 43 58 61 65 76 81 96 104 115 124 168 184 202 220 225 238 265 266 269 312 320 339 348 364 410 443 464 479 485 579 621 627 773 785 850 888 894 937 939 942 974 983 994 998 1047 1071 1092 1146 1147 1156 1159 1175 1180 1202 1286 1298 1313 1325 1326 1337 1341 1358 1371 1381 1385 1397 1412 1415 1422 1424 1430 1430 1435 1438 1443 1447 1454 2800 2863 2882 2898 2899 2902 2905 2911 2919 2941 2958 2962 2969 2972 2984 2986 2992 3001 3009 3011 3048", "structure_Å": "Al1 0.00 0.00 1.97; C2 -0.54 -0.17 3.89; H3 -0.98 0.81 4.16; H4 0.38 -0.26 4.48; C5 -1.51 -1.31 4.25; H6 -1.70 -1.25 5.34; C7 -0.90 -2.68 3.96; H8 -1.57 -3.50 4.26; H9 -0.69 -2.79 2.88; H10 0.06 -2.81 4.49; C11 -2.87 -1.16 3.55; H12 -3.32 -0.18 3.75; H13 -3.57 -1.94 3.89; H14 -2.75 -1.26 2.46; C15 4.21 -2.89 3.20; H16 3.79 -3.91 3.13; H17 4.78 -2.81 4.13; H18 4.90 -2.76 2.35; C19 3.06 -1.88 3.14; H20 2.38 -2.14 3.99; O21 2.32 -1.98 1.96; C22 3.39 -0.41 3.42; H23 2.44 0.13 3.30; H24 3.70 -0.32 4.49; N25 4.40 0.34 2.61; C26 4.22 1.77 2.99; H27 3.22 2.11 2.70; H28 4.96 2.39 2.47; H29 4.35 1.89 4.08; C30 5.77 -0.04 3.03; H31 6.03 -1.05 2.67; H32 6.50 0.66 2.60; H33 5.85 -0.01 4.13; Al(s) 1.07 1.41 0.17; Cu(s) 0.08 -1.09 -0.16; Al(s) -1.94 0.36 0.00; Al(s) 2.20 -2.47 0.28; Al(s) 4.39 0.32 0.33"}}, "notes": ["Whatever has over nine atoms other than H is in a wider cell than the rest. Each energy is taken against its own cell's clean slab."], "run_times": ["a search for a fragment's poses with the learned potential PET-MAD (171 atoms): 1,443 s on 16 vCPUs (Intel Xeon).", "a search for a step's saddles with the learned potential PET-MAD (171 atoms): 4,561 s on 16 vCPUs (AMD EPYC).", "rev-vdW-DF2 search for a saddle and its ends in our DFT code, with the learned potential PET-MAD choosing the steps, 2 runs (171 atoms): 2,334 to 2,467 s each on 16 vCPUs (AMD EPYC, Intel Xeon).", "rev-vdW-DF2 relaxation of a slab in our DFT code (138 atoms): 83 s on 16 vCPUs (AMD EPYC).", "rev-vdW-DF2 single point on a slab in our DFT code, with a search for lower electronic states, 3 runs (138 to 171 atoms): 58 to 2,884 s each on 16 vCPUs (AMD EPYC, Intel Xeon).", "r²SCAN+rVV10 single point on a slab in our DFT code, with a search for lower electronic states, 2 runs (138 to 171 atoms): 311 to 389 s each on 16 vCPUs (AMD EPYC).", "optB88-vdW single point on a slab in our DFT code, with a search for lower electronic states, 2 runs (138 to 171 atoms): 141 to 238 s each on 16 vCPUs (AMD EPYC, Intel Xeon).", "RPBE single point on a slab in our DFT code, with a search for lower electronic states, 2 runs (138 to 171 atoms): 166 to 177 s each on 16 vCPUs (Intel Xeon).", "searches for saddles and their ends with a learned potential, and not DFT (171 atoms): 30 s on one shared H100.", "rev-vdW-DF2 force constants of an adsorbate by finite differences in our DFT code, 6 runs (171 atoms): 1,213 to 2,241 s each on 16 vCPUs (AMD EPYC, Intel Xeon)."]}